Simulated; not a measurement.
{"formula": "VMn2Al3", "space_group": "P4mm", "property": "Bader charges", "method": {"name": "r²SCAN, with Bader's analysis of the density", "program": "our DFT code", "known_error": "In our tests on over 100 crystals, our DFT code's and VASP's mean charges of an element differed by 0.01 e in the median, and by about 0.3 e at most, in perchlorates, where our DFT code's match a calculation with all the electrons."}, "notes": ["Sites are numbered by element in the order of the structure's list, and are given only where an element's atoms differ by 0.05 e or more.", "A Bader charge is not an oxidation state: in a salt it's usually smaller, and in an alloy it also counts how the atoms share the space.", "Our own script averages the atoms' charges, and gives any maximum of the density on a bond between two like atoms of a non-metal or metalloid to those atoms.", "Electrons between the atoms, as in an electride, count as an atom's unless the density has a maximum there.", "The remaining notes are on the crystal's structure and ground state.", "r²SCAN can give a metal moments that are too large, or that the real one lacks, and can choose the wrong order.", "r²SCAN's large moments on Mn made several metals' volumes over 5% too large in our tests."], "structure": {"cell": {"a": 3.121, "c": 8.699}, "sites": [["V", "1a", 0, 0, 0], ["Mn", "1a", 0, 0, 0.3507], ["Mn", "1b", 0.5, 0.5, 0.8542], ["Al", "1a", 0, 0, 0.6884], ["Al", "1b", 0.5, 0.5, 0.178], ["Al", "1b", 0.5, 0.5, 0.5084]], "relaxed_in": "r²SCAN", "starting_structure": "a calculated one from the Open Quantum Materials Database"}, "values": {"mean_charges_e": {"V": 0.46, "Mn": -0.72, "Al": 0.32}, "charges_of_unlike_sites_e": {"Mn1": -0.74, "Mn2": -0.69, "Al1": 0.3, "Al2": 0.27, "Al3": 0.4}, "mean_basin_volumes_Å3": {"V": 12.5, "Mn": 16.4, "Al": 13.2}}, "ground_state": {"method": "r²SCAN", "program": "our DFT code", "energy_above_hull_meV_per_atom": 75, "magnetic_order": "ferrimagnetic"}, "run_times": {"this_property": ["Our DFT code, r²SCAN single point with Bader charges (6 atoms, 968 k-points, spin-polarised): 48 s on 4 vCPUs (AMD EPYC)."]}}